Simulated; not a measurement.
{"formula": "Zr4TiRh5", "space_group": "P4/mmm", "property": "electric field gradients and quadrupole couplings", "method": {"name": "r²SCAN", "program": "dft", "known_error": "In our tests on 74 crystals, 83 quadrupole couplings of various elements lay typically 10% from the measured ones, and within 25% four times in five, though small ones can be far off."}, "notes": ["The gradients are for atoms at rest. Vzz is the tensor's principal value of largest size. A coupling is the size of eQVzz/h, for the isotope's tabulated quadrupole moment Q (Stone, IAEA, INDC(NDS)-0833, 2021). A site's number counts its element's sites in the structure's order."], "structure": {"cell": {"a": 3.135, "c": 17.311}, "sites": [["Zr", "2g", 0, 0, 0.1934], ["Zr", "2g", 0, 0, 0.3981], ["Ti", "1a", 0, 0, 0], ["Rh", "1d", 0.5, 0.5, 0.5], ["Rh", "2h", 0.5, 0.5, 0.0853], ["Rh", "2h", 0.5, 0.5, 0.2983]], "relaxed_in": "r²SCAN", "starting_structure": "a calculated one from the Alexandria database"}, "values": {"sites": {"Zr1": {"Vzz_1e21_V_per_m2": -3.5, "asymmetry": 0.0, "isotope": "91Zr", "quadrupole_coupling_size_MHz": 14.9, "highest_NQR_line_MHz": 4.47}, "Zr2": {"Vzz_1e21_V_per_m2": -2.79, "asymmetry": 0.0, "isotope": "91Zr", "quadrupole_coupling_size_MHz": 11.9, "highest_NQR_line_MHz": 3.56}, "Ti": {"Vzz_1e21_V_per_m2": 0.51, "asymmetry": 0.0, "Vzz_axis": "along c", "isotope": "49Ti", "quadrupole_coupling_size_MHz": 3.04, "highest_NQR_line_MHz": 0.65}, "Rh1": {"Vzz_1e21_V_per_m2": 2.25, "asymmetry": 0.0}, "Rh2": {"Vzz_1e21_V_per_m2": -4.26, "asymmetry": 0.0}, "Rh3": {"Vzz_1e21_V_per_m2": 3.6, "asymmetry": 0.0}}}, "ground_state": {"method": "r²SCAN", "program": "dft", "energy_above_hull_meV_per_atom": 98, "magnetic_order": "none"}, "notes_on_the_results": {"notes": ["At Zr1, Zr2, Rh1, Rh2 and Rh3, a coarser mesh of k-points may change the gradient by up to a quarter, or by 0.04 × 10²¹ V/m² where it is small."]}, "run_times": {"this_property": ["r²SCAN single point with electric field gradients, 2 runs (10 atoms): 11 s (1,176 k-points) and 22 s (2,352 k-points) on 16 vCPUs (Intel Xeon)."]}}